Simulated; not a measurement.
{"material": "amorphous La₅₀Ti₅₀ oxide", "nominal_atomic_percent": {"La": 18.18, "O": 63.64, "Ti": 18.18}, "how_its_cells_were_made": "The learned potential PET-MAD-S 1.6 cooled 6 melts of about 99 atoms (starting temperature 3400 to 3900 K) at 75 to 86 K/ps, with its pressure corrected to DFT's, to 45% of their starting temperature, and then to 300 K in a few ps. VASP, in r²SCAN+rVV10 without spin, then relaxed each glass's atoms and volume at 0 K. Springs kept the hot anions from pairing. So fast a quench leaves more disorder than a real glass has, and the composition may really crystallise or unmix.", "cell": "Number 1 of 6. One cell's values scatter about the glass's.", "atoms_in_the_cell": {"La": 18, "O": 63, "Ti": 18}, "structure": {"method": "A learned potential's quench, last relaxed in r²SCAN+rVV10 by our DFT code.", "cubic_cell_side_angstrom": 11.155, "positions_angstrom": {"La": [[7.87, 6.99, 3.82], [8.6, 2.99, 2.77], [1.96, 8.93, 10.95], [1.72, 8.56, 7.22], [7.62, 5.77, 0.22], [2.68, 1.44, 2.71], [4.64, 10.87, 8.82], [2.55, 4.62, 7.58], [7.29, 5.47, 7.56], [10.21, 3.51, 9.41], [10.66, 0.77, 0.91], [10.05, 10.81, 4.46], [6.6, 10.28, 2.03], [8.08, 8.97, 9.52], [7.48, 1.5, 10.64], [5.06, 2.68, 5.55], [2.6, 4.83, 0.34], [4.47, 7.07, 5.3]], "O": [[6.04, 7.92, 2.3], [0.28, 1.43, 9.77], [3.18, 10.46, 6.89], [1.62, 2.22, 0.71], [9.47, 9.92, 7.71], [0.42, 8.24, 9.17], [0.87, 10.81, 7.93], [3.12, 1.08, 5.16], [2.86, 0.11, 10.53], [3.67, 6.36, 3.15], [3.69, 4.69, 5.31], [5.72, 1.76, 9.13], [9.38, 4.4, 7.2], [8.05, 0.41, 5.83], [9.68, 5.77, 10.0], [8.28, 0.75, 1.9], [0.62, 3.71, 6.37], [4.0, 5.32, 9.56], [9.68, 6.43, 2.28], [9.35, 10.98, 10.16], [6.92, 4.18, 9.65], [1.07, 6.71, 11.14], [5.46, 0.34, 6.18], [0.49, 6.22, 7.49], [1.25, 5.14, 2.34], [9.26, 1.63, 8.15], [8.93, 9.19, 2.83], [4.9, 3.92, 7.63], [6.5, 9.71, 7.88], [11.08, 9.1, 5.72], [2.53, 1.9, 8.02], [5.63, 9.25, 5.08], [1.24, 10.64, 3.0], [9.76, 6.71, 5.33], [9.37, 2.33, 4.96], [8.71, 7.37, 7.83], [6.53, 6.19, 5.5], [7.31, 4.98, 2.4], [9.3, 2.87, 0.33], [2.93, 9.01, 4.81], [3.54, 2.96, 10.23], [6.26, 2.94, 3.63], [10.42, 4.47, 4.23], [4.58, 11.12, 3.32], [3.74, 3.7, 2.5], [7.11, 3.13, 6.55], [3.64, 6.83, 7.45], [0.44, 1.09, 5.67], [3.81, 7.34, 11.13], [6.42, 10.52, 10.91], [10.98, 9.53, 0.78], [8.26, 9.0, 5.43], [1.08, 4.65, 9.54], [5.14, 5.52, 1.1], [8.52, 7.98, 0.43], [3.49, 8.79, 9.1], [1.83, 3.13, 4.08], [0.45, 7.91, 2.92], [3.14, 8.75, 1.97], [1.38, 5.98, 4.77], [6.23, 7.1, 9.39], [10.91, 1.78, 3.07], [6.15, 2.85, 0.9]], "Ti": [[10.69, 5.24, 6.22], [4.41, 7.1, 9.3], [9.55, 8.29, 6.49], [10.31, 0.12, 8.62], [1.9, 9.0, 3.26], [0.09, 6.02, 3.34], [4.49, 7.19, 1.71], [0.15, 2.74, 4.71], [8.5, 2.09, 6.49], [6.83, 10.16, 6.2], [1.95, 0.73, 6.78], [9.93, 8.29, 1.62], [5.62, 3.93, 2.17], [2.63, 4.81, 3.81], [5.18, 3.51, 9.34], [4.17, 10.6, 5.05], [0.17, 6.45, 9.59], [2.16, 1.7, 10.16]]}}, "density": {"method": "The volume that VASP's r²SCAN+rVV10 gave after the learned potential's quench.", "known_error": "It was 4% from the measured density (root mean square) in 45 oxide glasses and dense films.", "g_per_cm3": 5.23}, "thermal_conductivity": {"method": "Calculated by the harmonic theory of Allen and Feldman, in r²SCAN+rVV10 without spin, by our plane-wave PAW DFT code. That relaxed the cell's atoms again at its volume, to 0.003 eV/Å, and found its force constants by perturbation theory, at 500 eV and Γ. They were interpolated to 4×4×4 wavevectors, with the long-ranged forces of the Born charges. A mode's diffusivity sums its couplings to the others by the heat flux, and we gave that sum's delta function a Gaussian's standard deviation of 1 meV, which is four spacings of the lower half of the modes. The modes have Bose–Einstein statistics, and the structure is frozen at every temperature. Anharmonicity, the long free paths of sound waves, any electrons' heat and a film's interfaces are left out.", "known_error": "It usually reads low, and it failed its check on films. For about 55 bulk oxide glasses at room temperature, it gave a median 0.8 of the measured value, and 0.65 to 1.1 for eight in ten. About a quarter of those were measured as diffusivities, which we multiplied by our own heat capacities. For 19 oxide and nitride films the median was 0.8 too, but that range was 0.5 to 1.6, and it predicted the changes between one laboratory's films no better than assuming none. In–Zn and In–Ga–Zn oxides read 0.45 to 0.75, and no oxide of Hf or Zr could be checked. Other temperatures are nearly unchecked, and the cold values can be much lower still, as Si₃N₄'s was at 100 K.", "at_300_k_w_per_m_k": 0.85, "along_x_y_and_z_at_300_k_w_per_m_k": [0.887, 0.88, 0.781], "by_temperature_w_per_m_k": {"100 K": 0.422, "150 K": 0.585, "200 K": 0.705, "250 K": 0.789, "300 K": 0.85, "400 K": 0.924, "500 K": 0.966, "600 K": 0.991}}, "dielectric_response": {"method": "Perturbation theory in r²SCAN+rVV10 by our DFT code, on a shifted 2×2×2 mesh, with the ions' part from the harmonic modes at Γ. One soft mode can dominate that part in a cell.", "known_error": "These weren't themselves checked against measurements. In 356 oxide cells both constants were a median 2% above those of a method in VASP, whose static constant erred by about 25% against measured oxides. That one was 1.6 to 1.8 times too high for five of nine films with much La or Zr, and only 0.4 to 0.6 of the four highest measured constants, those of Nb₂O₅, SrTa₂O₆, LaLuO₃ and a bismuth borate.", "electronic_dielectric_constant": 4.59, "static_dielectric_constant": 26.7, "mean_born_charges_e": {"La": 4.32, "O": -2.57, "Ti": 4.68}}, "run_times": ["r²SCAN+rVV10 relaxation, perturbation theory with a field and Allen–Feldman sums in our DFT code (99 atoms): 558 s on 16 vCPUs (AMD EPYC)."]}